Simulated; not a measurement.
{"formula": "La6RuPdPt2", "space_group": "R3", "property": "Bader charges", "method": {"name": "r²SCAN, with Bader's analysis of the density", "program": "our DFT code", "known_error": "In our tests on over 100 crystals, our DFT code's and VASP's mean charges of an element differed by 0.01 e in the median, and by about 0.3 e at most, in perchlorates, where our DFT code's match a calculation with all the electrons."}, "notes": ["A Bader charge is not an oxidation state: in a salt it's usually smaller, and in an alloy it also counts how the atoms share the space.", "Our own script averages the atoms' charges, and gives any maximum of the density on a bond between two like atoms of a non-metal or metalloid to those atoms.", "Electrons between the atoms, as in an electride, count as an atom's unless the density has a maximum there.", "The values leave out spin–orbit coupling."], "values": {"mean_charges_e": {"La": 1.17, "Ru": -1.81, "Pd": -1.49, "Pt": -1.85}, "mean_basin_volumes_Å3": {"La": 29.0, "Ru": 31.9, "Pd": 32.4, "Pt": 34.2}}, "structure": {"cell": {"a": 7.252, "c": 20.222}, "sites": [["La", "9b", 0.0008, 0.667, 0], ["La", "9b", 0.0062, 0.3557, 0.506], ["Ru", "3a", 0, 0, 0.9238], ["Pd", "3a", 0, 0, 0.4282], ["Pt", "3a", 0, 0, 0.0833], ["Pt", "3a", 0, 0, 0.5802]], "relaxed_in": "r²SCAN", "starting_structure": "a calculated one from the Alexandria database"}, "ground_state": {"method": "r²SCAN", "program": "our DFT code", "energy_above_hull_meV_per_atom": 66, "magnetic_order": "none"}, "run_times": {"this_property": ["Our DFT code, r²SCAN single point with Bader charges (10 atoms, 7×7×7 k-mesh): 24 s on 16 vCPUs (AMD EPYC)."]}}